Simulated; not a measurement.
{"step": "cyclo[CH2CHCHCHCHCH]* → C6H6* + H*", "abbreviations": {"C6H6": "benzene, C6H6"}, "face": "Al₃Ti(110)", "about": "Part of a network of reactions for the thermal atomic layer deposition of Al3Ti on itself. The slab was cut from the crystal at rev-vdW-DF2's lattice (a = 3.833, c = 8.610 Å), and is 8.1 Å thick, with its lowest 57% of atoms held and Al outermost. In rev-vdW-DF2 it had the lowest surface energy of 23 endings of 9 low-index faces that aren't polar, each in its smallest cell, at chemical potentials midway between those of the film's equilibria with its two neighbouring solids. In rev-vdW-DF2's tests of this slab with Cl, CO and an adatom, a finer k-mesh than the energies' moved an energy of adsorption by up to 0.03 eV (1.9%), a wider cell (where the site was the same) by 0.007 eV (0.5%), and more held layers by 0.07 eV (4.5%), where the percentages are of those energies' mean size.", "method": "Plane-wave PAW DFT in our DFT code. rev-vdW-DF2 made the structures and vibrations, from starts that learned potentials proposed, and r²SCAN+rVV10, optB88-vdW and RPBE are single points on those structures. optB88-vdW is close kin to rev-vdW-DF2, so their agreement shows little, and RPBE has no dispersion, so it binds large fragments too weakly. A star marks what is adsorbed. Each fragment is alone in its cell on a clean face, where a film that grows is crowded and rough. Energies are electronic, with no zero-point energy unless they say so. The slab is Al66Ti18, with its lowest 48 atoms held, in a cell of 1.40 nm² by 25 Å, with a dipole correction. Its k-mesh is 2×2 shifted for structures and 3×3 shifted for energies, which are extrapolated from a Gaussian smearing of 0.2 eV. Each energy had a search for lower electronic states. rev-vdW-DF2's also tested for a magnet, and the other methods have spin only where it found one. Wavenumbers are with the slab held still, so by the reduced mass the stretch of a bond to one of its atoms is too low, by up to about half where that atom is much the lighter. Reactants and products are each at their lowest found, and apart, from runs that aren't among those timed here. Atoms count as bonded within 1.22 times the sum of their covalent radii plus 0.1 Å, and hollows of different stacking aren't told apart.", "search": "The learned potential PET-MAD began 18 scans and 40 guesses with the bonds half made, and refined the lowest, which it also tried at 24 other places. Another learned potential climbed from 32 copies of the lowest tops. DFT tried 4 of the lowest paths, and a lower one may exist. Moves between sites and conformers are taken to be faster than the step. One calculator jumped between all these structures, which is the likely cause of any warning on its trajectory's energy.", "known_errors": ["Against 15 barriers of small molecules on Ru, Rh, Ir and NiAl, derived from measurements (three are those of functionals that match molecular beams, one of them RPBE), the mean absolute error was 0.41 eV (46% of the mean size) in rev-vdW-DF2, 0.50 (55%) in r²SCAN+rVV10, 0.35 (39%) in optB88-vdW and 0.16 (18%) in RPBE. On average rev-vdW-DF2 put the 7 from the gas 0.56 eV (77%) too low, the 5 splittings on the surface 0.29 eV (31%) too low and the 3 recombinations 0.28 eV (22%) too high. In rev-vdW-DF2, 29 differences between them of over 0.2 eV (0.87 on average) were 58% off, and 86% had the right sign. So rev-vdW-DF2 missed our pass mark (0.2 eV and 25%, with differences under 50% off and 85% right in sign). RPBE met it. Trends between faces are barely tested. No measured case had a halogen, a precursor or a large ligand, or was on Mo or a silicide.", "A random 162 steps were searched again on PET-MAD alone, about three times as hard and from another seed. In rev-vdW-DF2 its top was over 0.1 eV lower (about 14% of a typical barrier) in 24, and that much higher in 11. Only 10 of the lower ones were converged saddles that lead to the products, and those were at most 0.5 eV lower.", "As a test of the program alone, VASP made r²SCAN+rVV10 single points on the same structures for 1099 steps of smaller fragments without spin. Its barriers differed from our DFT code's by a mean 0.004 eV (0.6% of their mean size), and by at most 0.03."], "outcome": "The top is a saddle that was converged on DFT's forces, with a negative curvature along its mode. DFT relaxations from its two sides gave the structures before and after it. Those could stop at 0.05 eV/Å, so either may be a shelf and no true minimum.", "top_above_the_reactants_eV": {"rev-vdW-DF2": 0.74, "r²SCAN+rVV10": 0.82, "optB88-vdW": 0.8, "RPBE": 0.87, "range": "0.13 eV, 16% of their mean size (0.08 eV without RPBE)"}, "reaction_energy_eV": {"rev-vdW-DF2": -0.34, "r²SCAN+rVV10": -0.34, "optB88-vdW": -0.38, "RPBE": -0.46, "range": "0.12 eV, 32% of their mean size (0.04 eV without RPBE)", "signs": "agree"}, "rates": {"about": "By transition-state theory, at kT/h over the highest in free energy of the top and the two sides, with no tunnelling, diffusion or count of equivalent paths. Where two fragments meet, a constant is per site, and is to be multiplied by both coverages. The adsorbate's atoms vibrate harmonically on a rigid slab, with imaginary modes and those under 50 cm⁻¹ raised to that, which understates the entropy of what is loosely bound.", "°C": [200, 300, 400], "forward": {"rev-vdW-DF2_zero_point_change_to_the_top_eV": -0.2, "rev-vdW-DF2_prefactor_over_the_top_at_300_°C_per_s": "2.7e+13", "log10_rate_constant_per_s": {"rev-vdW-DF2": [7.6, 8.7, 9.5], "r²SCAN+rVV10": [6.8, 8.0, 8.9], "optB88-vdW": [7.0, 8.2, 9.1], "RPBE": [6.1, 7.5, 8.5], "range": [1.5, 1.2, 1.0], "range_without_RPBE": [0.8, 0.7, 0.6]}}, "backward": {"rev-vdW-DF2_zero_point_change_to_the_top_eV": -0.12, "rev-vdW-DF2_prefactor_over_the_top_at_300_°C_per_s": "2.5e+12", "log10_rate_constant_per_s": {"rev-vdW-DF2": [2.1, 3.9, 5.3], "r²SCAN+rVV10": [1.3, 3.3, 4.7], "optB88-vdW": [1.0, 3.1, 4.5], "RPBE": [-0.6, 1.7, 3.4], "range": [2.7, 2.2, 1.9], "range_without_RPBE": [1.1, 0.8, 0.8]}}}, "in_rev-vdW-DF2": {"apart": {"cyclo[CH2CHCHCHCHCH]*": "C to 1 Al (×2)", "C6H6*": "no bond to the slab", "H*": "H to 2 Al and 1 Ti"}, "along_the_path": {"before": {"eV_against_the_top_on_the_structures_mesh": -0.65, "parting_C7–H8_Å": 1.11, "bonded": "C to 1 Al (×2)"}, "top": {"eV_against_the_top_on_the_structures_mesh": 0.0, "parting_C7–H8_Å": 1.55, "bonded": "C to 1 Al; H to 1 Ti"}, "after": {"eV_against_the_top_on_the_structures_mesh": -1.06, "parting_C7–H8_Å": 3.23, "bonded": "H to 2 Al and 1 Ti"}}, "at_the_top": {"bonds_to_the_slab_Å": {"C1–Al(s)": [2.37], "H8–Ti(s)": [2.05]}, "own_bonds_Å": {"C1–C3": 1.43, "C3–C5": 1.39, "C5–C7": 1.45, "C7–C10": 1.44, "C1–C12": 1.43, "C10–C12": 1.37}, "bader_charge_e": -0.65, "bader_charges_e": {"C1": -0.3, "C3": -0.08, "C5": -0.15, "C7": -0.02, "C10": -0.02, "C12": -0.04}, "work_function_eV": {"clean": 4.3, "with_it": 3.94}, "d_band_centre_of_the_bonded_atoms_when_clean_eV": 1.23, "largest_move_of_a_slab_atom_Å": 0.08, "wavenumbers_cm-1": "973i 51 54 60 136 165 193 273 405 498 575 584 681 709 731 790 813 906 923 939 961 993 1011 1113 1116 1133 1155 1310 1324 1409 1447 1462 1554 3035 3068 3073 3082 3091 3094", "structure_Å": "C1 0.00 0.00 2.41; H2 0.67 -0.86 2.51; C3 -1.41 -0.22 2.46; H4 -1.79 -1.25 2.51; C5 -2.28 0.85 2.48; H6 -3.36 0.71 2.63; C7 -1.74 2.18 2.34; H8 -1.62 2.33 0.79; H9 -2.44 3.02 2.46; C10 -0.38 2.38 2.76; H11 -0.02 3.38 2.99; C12 0.48 1.31 2.74; H13 1.54 1.44 2.95; Al(s) 0.24 0.24 0.07; Ti(s) -1.17 2.41 -1.20"}}, "run_times": ["a search for a fragment's poses with the learned potential PET-MAD (97 atoms): 643 s on 16 vCPUs (AMD EPYC).", "a search for a step's saddles with the learned potential PET-MAD (97 atoms): 470 s on 16 vCPUs (AMD EPYC).", "rev-vdW-DF2 search for a saddle and its ends in our DFT code, with the learned potential PET-MAD choosing the steps, 2 runs (97 atoms): 411 to 2,027 s each on 16 vCPUs (AMD EPYC, Intel Xeon).", "rev-vdW-DF2 relaxation of a slab in our DFT code (84 atoms): 22 s on 16 vCPUs (AMD EPYC).", "rev-vdW-DF2 single point on a slab in our DFT code, with a search for lower electronic states, 3 runs (84 to 97 atoms): 16 to 228 s each on 16 vCPUs (AMD EPYC).", "r²SCAN+rVV10 single point on a slab in our DFT code, with a search for lower electronic states, 2 runs (84 to 97 atoms): 87 to 161 s each on 16 vCPUs (AMD EPYC, Intel Xeon).", "optB88-vdW single point on a slab in our DFT code, with a search for lower electronic states, 2 runs (84 to 97 atoms): 23 to 123 s each on 16 vCPUs (AMD EPYC, Intel Xeon).", "RPBE single point on a slab in our DFT code, with a search for lower electronic states, 2 runs (84 to 97 atoms): 21 to 33 s each on 16 vCPUs (AMD EPYC).", "searches for saddles and their ends with a learned potential, and not DFT (97 atoms): 23 s on one shared H100.", "rev-vdW-DF2 force constants of an adsorbate by finite differences in our DFT code, 3 runs (97 atoms): 279 to 594 s each on 16 vCPUs (AMD EPYC, Intel Xeon)."]}